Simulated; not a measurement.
{"film": "amorphous Ga–Zn oxide (Ga:Zn = 1:2)", "defect": "one H in an oxygen vacancy", "method": "Plane-wave PAW DFT in VASP 6.6.1, with the potentials In_d, Ga_d_GW, Zn, O and H, at 450 eV, in a periodic amorphous cell of about 72 metal atoms, made self-consistent at the one k-point (¼, ¼, ¼). Each run begins with a rough one in PBEsol, which in a charged cell gives a BRMIX warning, as it starts from neutral atoms. Every run is a single point at a structure that r²SCAN relaxed in our DFT code, in a cell that a learned potential had quenched. A defect's structure is a minimum from a search about one site. It needn't be the lowest there, nor its charge the stable one. The cell has one defect for about 100 O, and a uniform background cancels any charge. Its O are matched to the perfect film's by the least movement, which also names any vacant site, and a distance from the defect is from the nearest of that site and its H. r²SCAN and LAK are meta-GGAs, and HSE06 is a screened hybrid. A shift is a core electron's binding energy, as XPS sees it, less its element's mean in the perfect cell. An initial-state shift has no hole, and is that of the depth of r²SCAN's 1s level, for the metals too. A shift with the hole comes from the cost in total energy of taking an electron from one atom's O 1s, In 3d, Ga 2p or Zn 2p shell and out of the cell, while the valence electrons relax, without spin, and the atoms and the other core electrons are held. That cost less the 1s level's depth is set against its mean over eight O, or two atoms of that metal, drawn at random from the perfect cell, and the difference is added to the initial-state shift. A defect's cell is aligned with the perfect one on the levels of the half of the atoms that lie furthest from the defect. The atoms described are any hydroxyl's O, the nearest metal to any H on metal and, where electrons are trapped, the nearby metal or pair of metals whose spheres gain most s electrons in r²SCAN. Beside an H, those must also match the metals that hold the electrons in our DFT code. If that leaves no O or no metal, the most changed one is added, which is that within 4 Å whose 1s level the defect moves most, up or down. In, Ga and Zn count as bonded to O within 2.65, 2.35 and 2.5 Å, and to H within 2.45, 2.2 and 2.25, and H to O within 1.3.", "film's_making": "The film is modelled by 7 cubic, periodic and stoichiometric cells of 156 atoms, with no surface and no hydrogen of their own. A learned potential cooled each from a melt, at 30 K/ps from 1,900 to 700 K, at no pressure. Most compositions were cooled more slowly, but those like this one then tend to crystallise. 1 more of this film's cells was dropped for beginning to crystallise. r²SCAN relaxed the cells to zero pressure, though a cube keeps a shear stress of about 1 GPa, and aged them: it put a vacancy (neutral, and +2) or a proton at each O, or a hydride beside each metal atom, relaxed, undid that and relaxed again, and kept any form that was over 0.04 eV lower with no O–O or metal–metal bond. A wider search can still find lower ones. A sputtered or ALD film isn't made so, and its structure may differ.", "known_errors": "An initial-state shift can have the wrong sign beside a defect: in our first 450 or so defects, r²SCAN's hole added 0.4 to 1.0 eV at a hydroxyl, and took 0.3 to 1.0 eV from a metal with trapped electrons, 0.2 ± 0.1 from a hydride's metal and 0.1 ± 0.2 from an O beside a vacancy. Beside a charged defect that was alone, with no free carriers, the shifts would be roughly 0.2 eV higher for each positive charge and lower for each negative one, which can be 100% of them, and that isn't added. The few drawn atoms leave the zero of the shifts with a hole unsure by about 0.04 eV, or 8% of a shift of 0.5 eV. In five defects' cells, a cutoff of 600 eV or four k-points moved r²SCAN's shifts by at most 0.01 eV, or 2% of their mean size. Between gases, such shifts were within about 5% of those of PySCF with all electrons, though each metal had only two or three gases. No larger cell was tried, and no second code has repeated a film.", "lab_check": "Against hydroxyls' measured O 1s shifts in eight crystalline hydroxides and oxyhydroxides, r²SCAN's were 14% (0.16 eV) off on average, mostly too small, which passes our bar of 25%. LAK's and HSE06's were 12% off. In amorphous InGaZnO₄, ZnGa₂O₄ and ZnAl₂O₄, seven separations of O 1s from a metal's line, less the same in that metal's own oxide, were 92% (0.23 eV) off in r²SCAN, which misses that bar, though the sources themselves scatter by 0.1 to 0.3 eV. The shifts of metal–metal bonds in GaSe and InSe had the right sign and were 33% too small, but are too few for a test. No shift at a vacancy or a hydride was checked.", "series": "XPS shifts: single H atoms in oxygen vacancies in amorphous Ga–Zn oxide (Ga:Zn = 1:2)", "cell": {"name": "cell 3, site 113", "atoms_with_no_defect": "Ga24 Zn48 O84", "side_Å": 12.61, "film's_density_g/cm³": 5.14}, "charge": "−1", "hydrogen_is": "H on metal", "metals_about_the_vacant_site_in_the_perfect_film": "GaZn3", "atoms_within_4_Å_of_the_defect_or_described_below,_by_their_numbers_in_this_cell,_xyz_in_Å": "the vacant site: 0.34 -0.49 0.52; H 155: 0.00 0.00 0.00; Ga 0: -0.14 1.25 -0.89; Zn 54: 0.37 -0.43 2.28; Zn 30: 1.75 -1.75 0.55; Zn 36: -0.75 -2.02 0.88; O 129: -1.81 0.86 -1.78; O 91: 1.39 1.28 -1.94; O 102: -1.05 0.95 2.40; O 82: -0.33 2.81 0.08; O 108: -1.65 -2.15 -0.86; O 138: 1.67 -2.44 -1.27; O 118: 3.32 -0.62 0.38; O 134: 1.56 1.79 2.07; Ga 12: -1.84 -0.96 -2.27; Ga 19: -0.15 2.45 1.89; Zn 63: 2.99 0.67 -0.95; O 125: -2.39 -1.61 2.00; O 106: -0.32 -1.27 -3.29; O 83: 2.45 -2.96 1.99; Zn 60: 0.07 -2.92 -2.11; O 145: 0.75 -0.93 4.05; Ga 22: -2.66 0.10 2.59; Zn 25: 0.77 -3.97 2.09; O 139: -1.13 -3.96 1.47; Zn 29: 1.37 0.06 -3.74", "about_this_form": ["Its H is bonded as at charge +1, and metals nearby trap the two further electrons. Except in Ga-rich films with no In, such forms nearly always lie over their site's form at +1 in HSE06, even with the Fermi level at the conduction edge."], "atoms": [{"line": "O 1s of atom 83", "is": "the most changed O within 4 Å", "neighbours_(and_how_many_O_each_metal_has)": "Zn at 1.90 Å (4 O), Zn at 1.96 Å (4 O), Zn at 2.01 Å (3 O), Zn at 2.06 Å (5 O)", "from_the_defect_Å": 3.57, "in_the_perfect_film": "Zn at 1.94 Å (4 O), Zn at 1.95 Å (4 O), Zn at 1.96 Å (4 O), Zn at 2.10 Å (5 O)", "moved_from_there_Å": 0.25, "initial-state_shift_in_r²SCAN_eV": -0.54, "of_which_the_change_from_the_perfect_film_eV": -0.54, "shift_with_the_hole_eV": {"r²SCAN": -0.87, "LAK": -0.95, "HSE06": -0.93}}, {"line": "Ga 2p of atom 0", "is": "the nearest metal to an H on metal", "neighbours": "O at 1.85, 1.86 and 1.93 Å; H at 1.54 Å; nearest metal Ga at 3.03 Å", "from_the_defect_Å": 1.54, "in_the_perfect_film": "O at 1.84, 1.84, 1.91 and 1.92 Å; nearest metal Ga at 3.09 Å", "moved_from_there_Å": 0.38, "initial-state_shift_in_r²SCAN_eV": -0.07, "of_which_the_change_from_the_perfect_film_eV": -0.52, "shift_with_the_hole_eV": {"r²SCAN": -0.33, "LAK": -0.33, "HSE06": -0.36}}, {"line": "Zn 2p of atom 36", "is": "a metal with a share of the trapped electrons", "neighbours": "O at 1.96, 2.03 and 2.06 Å; nearest metal Zn at 2.40 Å", "from_the_defect_Å": 1.92, "in_the_perfect_film": "O at 1.92, 1.93, 1.99 and 2.05 Å; nearest metal Zn at 2.78 Å", "moved_from_there_Å": 0.31, "s_electrons_gained_in_r²SCAN": 0.09, "initial-state_shift_in_r²SCAN_eV": 0.59, "of_which_the_change_from_the_perfect_film_eV": 0.36, "shift_with_the_hole_eV": {"r²SCAN": -0.2, "LAK": -0.25, "HSE06": -0.27}}, {"line": "Zn 2p of atom 54", "is": "a metal with a share of the trapped electrons", "neighbours": "O at 1.88 and 1.99 Å; nearest metal Zn at 2.40 Å", "from_the_defect_Å": 1.77, "in_the_perfect_film": "O at 1.84, 1.96, 1.97 and 2.17 Å; nearest metal Ga at 2.71 Å", "moved_from_there_Å": 0.47, "s_electrons_gained_in_r²SCAN": 0.07, "initial-state_shift_in_r²SCAN_eV": 0.67, "of_which_the_change_from_the_perfect_film_eV": 0.36, "shift_with_the_hole_eV": {"r²SCAN": -0.06, "LAK": -0.07, "HSE06": -0.1}}], "other_atoms_within_4_Å": {"columns": "the atom (and its neighbours), its distance from the defect in Å, its initial-state shift in r²SCAN, and the change in that from the perfect film, in eV", "rows": ["Zn 30 (3 O, was 4 O) 1.89 0.12 0.48", "O 129 (Ga3) 2.68 0.66 -0.25", "O 91 (GaZn3) 2.71 0.02 -0.16", "O 102 (Ga2Zn) 2.75 -0.11 0.10", "O 82 (Ga2Zn) 2.83 -0.05 -0.15", "O 108 (GaZn3) 2.84 -0.09 -0.10", "O 138 (GaZn2) 2.96 -0.54 -0.14", "O 118 (Zn3) 2.98 -0.80 -0.06", "O 134 (GaZn2, was GaZn3) 3.02 -0.07 -0.22", "Ga 12 (4 O) 3.07 0.04 -0.04", "Ga 19 (4 O) 3.10 -0.05 -0.08", "Zn 63 (4 O) 3.21 0.35 0.01", "O 125 (GaZn2) 3.31 -0.27 0.02", "O 106 (GaZn3) 3.54 0.12 -0.16", "Zn 60 (4 O) 3.59 -0.14 -0.16", "O 145 (GaZn2) 3.59 -0.86 -0.30", "Ga 22 (4 O) 3.70 -0.18 0.13", "Zn 25 (4 O) 3.84 -0.13 -0.01", "O 139 (Zn4) 3.89 -0.38 -0.25", "Zn 29 (5 O) 3.98 0.08 -0.11"]}, "initial-state_shifts_in_r²SCAN_of_the_cell's_83_O": {"mean_change_from_the_perfect_film_of_the_13_within_4_Å_eV": -0.17, "greatest_eV": {"here": 0.86, "at_the_same_sites_in_the_perfect_film": 0.91}, "number_over_+0.8_eV": {"here": 2, "at_the_same_sites_in_the_perfect_film": 3}}, "rough_addition_to_the_shifts_beside_the_defect_if_it_were_alone,_with_no_background_or_free_carriers,_as_a_point_charge_in_the_film's_calculated_static_permittivity_eV": -0.25, "mean_seconds_for_one_hole_on_16_vCPUs,_with_the_last_two_starting_from_r²SCAN's_orbitals": {"the start in PBEsol": 196, "r²SCAN": 255, "LAK": 279, "HSE06": 2119}, "run_times": ["r²SCAN ground state, with core levels and field gradients, in VASP, 2 runs (156 atoms): 386 to 485 s each on 16 vCPUs (AMD EPYC, Intel Xeon).", "single points with a core hole in r²SCAN, then LAK, then HSE06, in VASP, 4 runs (156 atoms): 2,612 to 3,214 s each on 16 vCPUs (AMD EPYC, Intel Xeon).", "LAK ground state, with core levels and field gradients, in VASP (156 atoms): 479 s on 16 vCPUs (Intel Xeon).", "HSE06 ground state, with core levels and field gradients, in VASP (156 atoms): 2,928 s on 16 vCPUs (AMD EPYC)."]}